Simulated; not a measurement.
{"formula": "La2MgPtO6", "space_group": "P2_1/c", "property": "quasiparticle band gap", "method": {"name": "G₀W₀ from r²SCAN, without phonons or spin–orbit coupling, but for the values that name the coupling", "program": "dft", "known_error": "In our tests on nine compounds of Fe, Co, Ni, Ru or Pt without moments, whose gaps are under 3 eV, G₀W₀ from r²SCAN missed the measured gap by 0.25 eV on average, and was usually too wide."}, "notes": ["For the gap with spin–orbit coupling, each band edge is moved as the coupling moves it in r²SCAN.", "Excitons absorb light below this gap: by some tens of meV in a covalent semiconductor, by up to several tenths of an eV in an oxide, and by 1 to 4 eV where molecular ions or separate groups, such as NO₂⁻ or VO₄³⁻, hold them.", "The DFT code gives the quasiparticle levels, and our own scripts extrapolate them in plane waves and k-points and interpolate them onto a denser mesh of k-points.", "Coordinates of k are in the reciprocal axes of the conventional cell."], "caution": "Some of these results are doubtful; see the notes after them.", "structure": {"cell": {"a": 5.589, "b": 5.642, "c": 9.692, "beta": 125.23}, "sites": [["La", "4e", 0.2589, 0.0414, 0.7498], ["Mg", "2a", 0, 0, 0], ["Pt", "2d", 0.5, 0, 0.5], ["O", "4e", 0.1695, 0.0187, 0.2519], ["O", "4e", 0.2567, 0.7087, 0.0443], ["O", "4e", 0.3372, 0.2129, 0.0446]], "relaxed_in": "r²SCAN", "starting_structure": "a calculated one from the Open Quantum Materials Database"}, "values": {"band_gap_eV": 4.21, "gap_type": "direct, or nearly so", "valence_top_at": "zone-boundary point k = (0.5, 0.5, −0.5)", "conduction_bottom_at": "zone-boundary point k = (0.5, 0.5, −0.5)", "least_direct_gap_eV": 4.21, "numerical_error_eV": 0.06, "quasiparticle_weight_at_valence_top": 0.77, "quasiparticle_weight_at_conduction_bottom": 0.79, "gap_between_the_same_states_in_r²SCAN_eV": 2.61, "gap_between_the_same_states_with_bare_exchange_eV": 12.2, "band_gap_with_spin_orbit_eV": 4.11, "least_direct_gap_with_spin_orbit_eV": 4.11}, "ground_state": {"method": "r²SCAN", "program": "dft", "energy_above_hull_meV_per_atom": 0, "band_gap_eV": 2.6, "band_gap_with_spin_orbit_eV": 2.51, "magnetic_order": "none"}, "notes_on_the_results": {"notes": ["Other k-points, in another valley or along a flat band, lie so near an edge in energy that whether the gap is direct is too close to tell. Taken at face value, the conduction band is 0.04 eV higher at Γ than at the zone-boundary point k = (0.5, 0.5, −0.5).", "On 32 k-points, with the screening and the empty bands cut off at 100 eV, G₀W₀'s gap is an unconverged 4.11 eV. Extrapolating the mesh, from 8 and 32 points, changes that by 0.00 eV. Extrapolating the basis, by runs with harder PAW files and cutoffs of up to 260 eV on a coarser mesh, and by a remainder that is fitted to higher cutoffs in small cells, changes it by +0.11 eV. The numerical error is about ±0.06 eV, mostly from the basis."]}, "run_times": {"this_property": ["G₀W₀@r²SCAN quasiparticle energies with their ground state, 4 runs (20 atoms): from 14 s (2 k-points, 653 bands, 100 eV screening cutoff) to 73 s (2 k-points, 1,287 bands, 165 eV screening cutoff) on 4 vCPUs (Intel Xeon), summing to 3.2 min.", "G₀W₀@r²SCAN quasiparticle energies with their ground state, 2 runs (20 atoms): 97 s (2 k-points, 2,463 bands, 260 eV screening cutoff) and 2.8 min (32 k-points, 653 bands, 100 eV screening cutoff) on 16 vCPUs (Intel Xeon).", "r²SCAN single point with band energies (20 atoms, 36 k-points, bands at 8 k-points): 20 s on 4 vCPUs (Intel Xeon).", "r²SCAN+SOC single point with band energies (20 atoms, 36 k-points, with a search for the band edges over many further k-points): 31 s on 16 vCPUs (Intel Xeon).", "Together these used 94 vCPU-minutes."]}}